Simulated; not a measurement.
{"formula": "FeCr2Ti3(PO4)6", "space_group": "P1", "property": "refractive index and optical absorption", "method": {"name": "r²SCAN+U by independent particles, moved to HSE06's gap, without excitons, local fields, phonons or spin–orbit coupling", "program": "dft", "known_error": "We have no test on magnets, and in our tests on 54 other crystals with direct gaps over 1.2 eV, it missed the refractive index measured below the gap by 3% on average."}, "notes": ["In a magnet one shift for all transitions is crude, and those within an ion's own shell, which colour many such crystals, are missing.", "HSE06 can hold up moments and open a false gap in a compound that is really a metal, as many with one d electron or a mixed valence are.", "The onsets share the error of HSE06's gap. In our tests on 44 magnetic insulators of 3d metals, HSE06 missed the measured gap, mostly an edge of absorption, by 0.7 eV on average, and was usually too wide.", "Coordinates of k are in the reciprocal axes of the conventional cell.", "The remaining notes are on the crystal's structure and ground state.", "In our tests on oxides, the gap in r²SCAN with a U missed measured ones by 0.5 eV on average, and was about as often too wide as too narrow.", "r²SCAN+U can choose the wrong magnetic order, or give one to a crystal that really has none.", "With a U, an order of the d orbitals can distort a crystal far more than it really does."], "caution": "Some of these results are doubtful; see the notes after them.", "structure": {"cell": {"a": 8.433, "b": 8.438, "c": 8.612, "alpha": 118.36, "beta": 91.71, "gamma": 118.9}, "sites": [["Fe", "1a", 0, 0, 0], ["Cr", "1a", 0.14, 0.718, 0.8621], ["Cr", "1a", 0.6413, 0.7139, 0.3563], ["Ti", "1a", 0.2817, 0.4208, 0.7116], ["Ti", "1a", 0.4956, 0.0029, 0.5039], ["Ti", "1a", 0.7858, 0.4135, 0.2072], ["P", "1a", 0.0945, 0.9141, 0.5989], ["P", "1a", 0.191, 0.5028, 0.1052], ["P", "1a", 0.3985, 0.229, 0.3241], ["P", "1a", 0.5875, 0.9129, 0.8181], ["P", "1a", 0.6886, 0.4959, 0.8935], ["P", "1a", 0.8899, 0.1927, 0.3947], ["O", "1a", 0.0238, 0.5105, 0.1699], ["O", "1a", 0.0543, 0.3761, 0.5853], ["O", "1a", 0.1003, 0.8795, 0.7557], ["O", "1a", 0.1363, 0.1398, 0.6671], ["O", "1a", 0.1729, 0.2969, 0.0481], ["O", "1a", 0.1899, 0.5355, 0.9419], ["O", "1a", 0.2383, 0.0428, 0.1403], ["O", "1a", 0.2475, 0.8986, 0.5137], ["O", "1a", 0.341, 0.3487, 0.4867], ["O", "1a", 0.3867, 0.6961, 0.2685], ["O", "1a", 0.3903, 0.7401, 0.8094], ["O", "1a", 0.4844, 0.1345, 0.3844], ["O", "1a", 0.5225, 0.5165, 0.8541], ["O", "1a", 0.5491, 0.884, 0.6275], ["O", "1a", 0.5577, 0.4066, 0.3017], ["O", "1a", 0.6298, 0.2662, 0.7404], ["O", "1a", 0.6365, 0.1362, 0.9824], ["O", "1a", 0.709, 0.5252, 0.0849], ["O", "1a", 0.7299, 0.0305, 0.4323], ["O", "1a", 0.742, 0.8794, 0.8408], ["O", "1a", 0.8254, 0.3139, 0.3491], ["O", "1a", 0.8788, 0.6591, 0.8959], ["O", "1a", 0.8968, 0.7403, 0.4392], ["O", "1a", 0.9402, 0.0644, 0.2426]], "relaxed_in": "r²SCAN+U (U = 2.5 eV on Fe, 1 eV on Cr and 1.4 eV on Ti)", "starting_structure": "a calculated one from the Materials Project"}, "values": {"refractive_index_at_long_wavelengths": 1.97, "electronic_permittivity": 3.87, "refractive_index_at_589_nm": 1.88, "refractive_index_at_589_nm_by_polarisation": {"at 47° from b": 1.84, "nearly perpendicular to the bc plane": 1.89, "at 18° from c": 1.91}, "birefringence_at_long_wavelengths": 0.181, "birefringence_at_589_nm": 0.066, "abbe_number": null, "onset_of_direct_absorption_at_1_per_μm_eV": 1.04, "onset_above_band_gap_eV": 0.01, "onset_of_direct_absorption_at_10_per_μm_eV": 3.91, "direct_absorption_at_589_nm_per_μm": 0.36, "efficiency_of_an_ideal_solar_cell_0.5_μm_thick_by_direct_absorption_percent": 23.9}, "ground_state": {"method": "r²SCAN+U", "program": "dft", "energy_above_hull_meV_per_atom": 48, "magnetic_order": "ferromagnetic", "kind_of_order_is_decided_in_this_method": false}, "notes_on_the_results": {"notes": ["Every transition is moved up by 0.44 eV, which makes the least direct gap 1.04 eV, as in HSE06. That is also its band gap, to within 0.02 eV.", "The transition across r²SCAN+U's least direct gap, at the zone-boundary point k = (0, 0.5, −0.5), is forbidden or nearly so: its Kane energy 2|p|²/m is under 0.01 eV. No transition at that point up to 3.0 eV higher has a mean Kane energy of 1 eV.", "Up to 8 eV, the mean ε₂, smoothed by 0.1 eV, has peaks of 1.6 at 1.2 eV, 0.26 at 2.3 eV and 2.8 at 4.7 eV.", "Light of 589 nm lies above the direct gap, so the index there is the real part of a complex one, which we haven't tested and which can change fast with the wavelength. The mean index rises by 0.0383 from 656 to 486 nm, for an Abbe number of 23.1, which doesn't count, since the crystal absorbs at or near those wavelengths.", "Sunlight (AM1.5G) offers 46.5 mA/cm² above the band gap of 1.03 eV, of which a film 500 nm thick on a mirror, with no reflection at its front, absorbs 35.4. With only the radiative loss of a perfect absorber with that gap, a film's efficiency would be 23.9%.", "The remaining notes are on the crystal's structure and ground state.", "The crystal's relaxation began in space group R3 with 36 atoms in the primitive cell, and didn't keep that symmetry.", "The magnetic order is undecided, since the lowest states are too close to rank with confidence."]}, "run_times": {"this_property": ["HSE06 single point with band energies, 2 runs (36 atoms, 3×3×3 k-mesh, bands at 9 k-points, spin-polarised): 2.4 to 2.7 min each on 32 vCPUs (AMD EPYC).", "PBEsol+U single point, 2 runs (36 atoms, 8 k-points, spin-polarised): 23 to 36 s each on 4 vCPUs (AMD EPYC).", "PBEsol+U search for the lowest filling of the orbitals (36 atoms, 8 k-points, spin-polarised, light settings): 5.9 min on 4 vCPUs (AMD EPYC).", "r²SCAN+U single point with independent-particle optics (36 atoms, 120 k-points, 60-point k-mesh for the optics, 263 bands, k·p interpolation between the k-points, spin-polarised): 4.1 min on 16 vCPUs (AMD EPYC).", "r²SCAN+U single point with independent-particle optics (36 atoms, 120 k-points, 1 k-point for the optics, 75 empty bands, spin-polarised): 8.9 min on 16 vCPUs (AMD EPYC).", "Together these used 6.6 vCPU-hours."]}}